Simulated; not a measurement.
{"formula": "Ti4Ta2C5", "space_group": "C2/m", "property": "plasma frequency and Fermi velocity", "method": {"name": "r²SCAN", "program": "The DFT code and BoltzTraP2 26.3.1", "known_error": "In our tests on 28 metals, its plasma frequencies missed the measured ones by 13% in the median and were mostly too high, most of all in the magnets Fe and FeSn, at 1.7 and 2.6 times the measured."}, "notes": ["BoltzTraP2 interpolated the bands from 1241 irreducible k-points. The sums over the Fermi surface are at 300 K, without spin–orbit coupling. The plasma frequency is Drude's, unscreened. All electrons are taken to have one mean free path λ, which isn't calculated. Correlations that make electrons heavier are left out."], "structure": {"cell": {"a": 5.374, "b": 9.313, "c": 5.345, "beta": 109.67}, "sites": [["Ti", "8j", 0.239, 0.1778, 0.247], ["Ta", "4i", 0.236, 0, 0.7651], ["C", "2a", 0, 0, 0], ["C", "4g", 0, 0.3323, 0], ["C", "4h", 0, 0.1684, 0.5]], "relaxed_in": "r²SCAN", "starting_structure": "a calculated one, made by putting other elements into a structure from the Materials Project or the Crystallography Open Database and relaxing it with the learned potential PET-OMat"}, "values": {"plasma_frequency_eV": 3.63, "rms_fermi_velocity_1e5_m_per_s": 4.29, "resistivity_times_mean_free_path_1e-16_ohm_m2": 16.7, "lowest_plasma_frequency_eV": 3.22, "highest_plasma_frequency_eV": 4.27, "resistivity_times_mean_free_path_along_best_axis_1e-16_ohm_m2": 12.6, "resistivity_times_mean_free_path_along_worst_axis_1e-16_ohm_m2": 21.0}, "ground_state": {"method": "r²SCAN", "program": "dft", "energy_above_hull_meV_per_atom": 0, "magnetic_order": "none"}, "notes_on_the_results": {"notes": ["The plasma frequency is 4.27 eV at 32° from the normal to the bc plane, 3.32 along b and 3.22 at 32° from c, with a root mean square of 3.63.", "The resistivity times λ is 12.6 × 10⁻¹⁶ Ω m² at 29° from the normal to the bc plane, 19.2 along b and 21.0 at 29° from c, with a harmonic mean of 16.7."]}, "run_times": {"this_property": ["r²SCAN single point with band energies, 5 runs (11 atoms, 360 k-points): from 6 s (bands at 165 k-points) to 23 s (bands at 1,241 k-points) on 16 vCPUs (AMD EPYC), summing to 59 s.", "BoltzTraP2, band interpolation and Boltzmann transport, 3 runs (11 atoms, 3 bands): from 3 s (165 irreducible k-points) to 7 s (1,241 irreducible k-points) on 4 vCPUs (Intel Xeon), summing to 13 s.", "Together these used 17 vCPU-minutes."]}}